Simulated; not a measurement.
{"formula": "CrCo2Rh9", "space_group": "P4/mmm", "property": "electric field gradients and quadrupole couplings", "method": {"name": "r²SCAN", "program": "dft", "known_error": "In our tests on 74 crystals, none a known magnet or with a U, 83 quadrupole couplings lay typically 10% from the measured ones, but small ones can be far off, and in four salts with nearly degenerate d orbitals Fe's Mössbauer splittings were mostly 1.6 to 3 times too large."}, "notes": ["The gradients are for atoms at rest. Vzz is the tensor's principal value of largest size. A coupling is the size of eQVzz/h, for the isotope's tabulated quadrupole moment Q (Stone, IAEA, INDC(NDS)-0833, 2021). A site's number counts its element's sites in the structure's order.", "The gradients are those of the magnetic state, whose order, uneven filling of the orbitals or slight distortion can give a site a gradient or an asymmetry that the structure's symmetry forbids. Where it makes a site's atoms differ, the largest is given. An NQR line leaves out the hyperfine field of that order, which would split it.", "The remaining notes are on the crystal's structure and ground state.", "r²SCAN puts the magnetic metals Cr, Fe and Co too low in energy beside many of their compounds, so one that has been made can seem unstable, most of all where that element is among its competing phases.", "r²SCAN can give a metal moments that are too large, or that the real one lacks, and can choose the wrong order."], "caution": "Some of these results are doubtful; see the notes after them.", "structure": {"cell": {"a": 3.775, "c": 11.246}, "sites": [["Cr", "1a", 0, 0, 0], ["Co", "2g", 0, 0, 0.335], ["Rh", "1c", 0.5, 0.5, 0], ["Rh", "2e", 0, 0.5, 0.5], ["Rh", "2h", 0.5, 0.5, 0.3337], ["Rh", "4i", 0, 0.5, 0.1692]], "relaxed_in": "r²SCAN", "starting_structure": "a calculated one from the Alexandria database"}, "values": {"sites": {"Cr": {"Vzz_1e21_V_per_m2": -0.17, "asymmetry": 0.0, "isotope": "53Cr", "quadrupole_coupling_size_MHz": 0.624, "highest_NQR_line_MHz": 0.312}, "Co": {"Vzz_1e21_V_per_m2": 3.57, "asymmetry": 0.0, "Vzz_axis": "along c", "isotope": "59Co", "quadrupole_coupling_size_MHz": 36.3, "highest_NQR_line_MHz": 7.78}, "Rh1": {"Vzz_1e21_V_per_m2": -3.14, "asymmetry": 0.0}, "Rh2": {"Vzz_1e21_V_per_m2": null}, "Rh3": {"Vzz_1e21_V_per_m2": 0.17, "asymmetry": 0.0}, "Rh4": {"Vzz_1e21_V_per_m2": -1.43, "asymmetry": 0.14}}}, "ground_state": {"method": "r²SCAN", "program": "dft", "energy_above_hull_meV_per_atom": 20, "magnetic_order": "ferrimagnetic"}, "notes_on_the_results": {"notes": ["In 10²¹ V/m², Vzz comes out as +0.17 (asymmetry 0.14) at Rh2. That isn't given as a value, since it changes much with the k-points.", "By Löwdin's projections, Co's d orbitals hold 7.56 electrons, and dxy + dx²−y² − (dxz + dyz)/2 − dz² is +0.13, with z along the axis of Vzz. These counts move charge from anions to cations, so they compare only between sites with like neighbours, and to about 0.03 electron. A positive imbalance makes Vzz more positive, but uneven p orbitals, which aren't counted, often outweigh it.", "At Cr, Rh1, Rh3 and Rh4, a coarser mesh of k-points may change the gradient by up to a quarter, or by 0.04 × 10²¹ V/m² where it is small."]}, "run_times": {"this_property": ["r²SCAN single point with electric field gradients, 2 runs (12 atoms, spin-polarised): 27 s (588 k-points) and 75 s (1,152 k-points) on 16 vCPUs.", "r²SCAN single point (12 atoms, 588 k-points, spin-polarised): 26 s on 16 vCPUs (AMD EPYC).", "Together these used 34 vCPU-minutes."]}}